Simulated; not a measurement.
{"fragment": "CHC", "formula": "C2H", "face": "TaSi₂(10-12)", "about": "Part of a network of reactions for the thermal atomic layer deposition of TaSi2 on itself. The slab was cut from the crystal at rev-vdW-DF2's lattice (a = 4.800, c = 6.586 Å), and is 7.6 Å thick, with its lowest 52% of atoms held and Si outermost. In rev-vdW-DF2 it had the lowest surface energy of 24 endings of 6 low-index faces that aren't polar, each in its smallest cell, at chemical potentials midway between those of the film's equilibria with its two neighbouring solids. In rev-vdW-DF2's tests of this slab with Cl, CO and an adatom, a finer k-mesh than the energies' moved an energy of adsorption by up to 0.009 eV (0.6%), a wider cell (where the site was the same) by 0.01 eV (0.7%), and more held layers by 0.06 eV (3.8%), where the percentages are of those energies' mean size.", "method": "Plane-wave PAW DFT. rev-vdW-DF2 made the structures and vibrations, from starts that learned potentials proposed, and r²SCAN+rVV10, optB88-vdW and RPBE are single points on those structures. optB88-vdW is close kin to rev-vdW-DF2, so their agreement shows little, and RPBE has no dispersion, so it binds large fragments too weakly. A star marks what is adsorbed. Each fragment is alone in its cell on a clean face, where a film that grows is crowded and rough. Energies are electronic, with no zero-point energy unless they say so. The slab is Ta27Si60, with its lowest 45 atoms held, in a cell of 1.53 nm² by 22.5 Å, with a dipole correction. Its k-mesh is 2×2 shifted for structures and 3×3 shifted for energies, which are extrapolated from a Gaussian smearing of 0.2 eV. Each energy had a search for lower electronic states. rev-vdW-DF2's also tested for a magnet, and the other methods have spin only where it found one. Free molecules and solids were relaxed in rev-vdW-DF2 too, in cells and meshes of their own, and each method has one cutoff for them and the slab. Atoms count as bonded within 1.22 times the sum of their covalent radii plus 0.1 Å, and hollows of different stacking aren't told apart. Wavenumbers are with the slab held still, so by the reduced mass the stretch of a bond to one of its atoms is too low, by up to about half where that atom is much the lighter.", "search": "The learned potential PET-MAD relaxed 40 starts, which were made by docking it at random sites. It then tried 16 changes to the lowest. Another learned potential relaxed 96 more starts. DFT relaxed 5 of the proposed structures.", "known_errors": ["Against 9 binding energies of H, O and small molecules on Ru, Rh and Ir, derived from measurements, the mean absolute error was 0.33 eV (29% of the mean size) in rev-vdW-DF2, 0.49 (43%) in r²SCAN+rVV10, 0.33 (29%) in optB88-vdW and 0.29 (25%) in RPBE. In rev-vdW-DF2, all of them were too strong. RPBE's error is mostly that of NH₃ and two alkanes, which it binds too weakly or not at all. In rev-vdW-DF2, 7 differences between them of over 0.2 eV (0.61 on average) were 25% off, and 100% had the right sign. So rev-vdW-DF2 missed our pass mark (0.2 eV and 25%, with differences under 50% off and 85% right in sign). Trends between faces are barely tested. No measured case had a halogen, a precursor or a large ligand, or was on Mo or a compound.", "A random 75 early fragments were searched again, about three times as hard and from another seed. In rev-vdW-DF2 that found a state over 0.1 eV lower (3% of a mean formation energy) in 6 of them, by at most 0.8 eV. The larger ones among them had had about 50 to 65 starts on PET-MAD, where later ones have 112."], "formation_energy_eV": {"reaction": "2 CH4(g) → CHC* + 3.5 H2(g)", "rev-vdW-DF2": 2.13, "r²SCAN+rVV10": 2.39, "optB88-vdW": 2.11, "RPBE": 2.82, "range": "0.71 eV, 30% of their mean size (0.28 eV without RPBE)", "signs": "agree"}, "in_rev-vdW-DF2": {"bonded": "C to 2 Si and 1 Ta; C to 1 Si and 1 Ta", "bonds_to_the_slab_Å": {"C1–Si(s)": [1.87, 1.89], "C1–Ta(s)": [2.33], "C2–Si(s)": [1.87], "C2–Ta(s)": [2.45]}, "own_bonds_Å": {"C1–C2": 1.42, "C2–H3": 1.1}, "bader_charge_e": -2.35, "bader_charges_e": {"C1": -1.56, "C2": -0.84, "H3": 0.05}, "work_function_eV": {"clean": 4.94, "with_it": 4.86}, "d_band_centre_of_the_bonded_atoms_when_clean_eV": 0.57, "largest_move_of_a_slab_atom_Å": 0.42, "wavenumbers_cm-1": "310 425 471 582 650 770 1155 1226 2995", "poses_and_their_eV_above_it_on_the_structures_mesh": [["C to 2 Si and 1 Ta; C to 1 Si and 1 Ta", 0.0], ["C to 1 Si and 2 Ta; C to 1 Si and 1 Ta", 0.18], ["C to 1 Si and 2 Ta; C to 2 Ta", 0.47], ["C to 2 Ta; C to 1 Si and 1 Ta", 0.51], ["C to 1 Si and 2 Ta; C to 1 Si and 1 Ta", 0.71]], "structure_Å": "C1 0.00 0.00 0.32; C2 1.24 -0.59 0.67; H3 1.91 -0.08 1.38; Ta(s) 1.25 0.31 -1.61; Si(s) -1.33 -0.87 -0.67; Si(s) -0.33 1.85 0.13; Si(s) 1.99 -2.00 -0.30"}, "run_times": ["a search for a fragment's poses with the learned potential PET-MAD (90 atoms): 147 s on 16 vCPUs (AMD EPYC).", "relaxations with a learned potential, and not DFT (90 atoms): 8 s on one shared H100.", "rev-vdW-DF2 relaxation of a slab, 6 runs (87 to 90 atoms): 36 to 141 s each on 16 vCPUs (AMD EPYC, Intel Xeon).", "rev-vdW-DF2 single point on a slab, with a search for lower electronic states, 3 runs (87 to 90 atoms): 24 to 506 s each on 16 vCPUs (AMD EPYC).", "r²SCAN+rVV10 single point on a slab, with a search for lower electronic states, 2 runs (87 to 90 atoms): 109 to 169 s each on 16 vCPUs (AMD EPYC).", "optB88-vdW single point on a slab, with a search for lower electronic states, 2 runs (87 to 90 atoms): 45 to 66 s each on 16 vCPUs (AMD EPYC).", "RPBE single point on a slab, with a search for lower electronic states, 2 runs (87 to 90 atoms): 39 to 173 s each on 16 vCPUs (AMD EPYC, Intel Xeon).", "rev-vdW-DF2 force constants of an adsorbate by finite differences in the DFT code (90 atoms): 322 s on 16 vCPUs (AMD EPYC)."]}